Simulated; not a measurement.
{"formula": "K7O2I3", "space_group": "Cmmm", "property": "band gap under pressure", "method": {"name": "r²SCAN+rVV10, from cells of slightly less and more volume with the shape and atoms relaxed, at 0 K", "program": "dft", "known_error": "In our tests of r²SCAN on nine mostly stiff crystals without moments, the gap's dE/d ln V was on average 1.0 eV from the measured one and its dE/dP 7 meV per GPa, though a soft crystal's error per GPa can be many times that."}, "notes": ["The slopes leave out spin–orbit coupling, which can change them.", "The remaining notes are on the crystal's structure and ground state.", "The gap in r²SCAN+rVV10 is typically 20 to 30% too narrow, by our tests."], "caution": "Some of these results are doubtful; see the notes after them.", "values": {"gap_slope_with_pressure_meV_per_GPa": 104, "gap_slope_with_log_volume_eV": -1.61, "least_direct_gap_slope_with_log_volume_eV": -1.68, "hydrostatic_bulk_modulus_GPa": 15.4}, "structure": {"cell": {"a": 5.296, "b": 27.196, "c": 5.172}, "sites": [["K", "2a", 0, 0, 0], ["K", "4i", 0, 0.1901, 0], ["K", "4i", 0, 0.4042, 0], ["K", "4j", 0, 0.0962, 0.5], ["O", "4i", 0, 0.0974, 0], ["I", "2c", 0.5, 0, 0.5], ["I", "4j", 0, 0.3121, 0.5]], "relaxed_in": "r²SCAN+rVV10", "starting_structure": "a calculated one from the Alexandria database"}, "ground_state": {"method": "r²SCAN+rVV10", "program": "dft", "energy_above_hull_meV_per_atom": 14, "band_gap_eV": 1.57, "band_gap_with_spin_orbit_eV": 1.57, "magnetic_order": "none"}, "notes_on_the_results": {"notes": ["With 2% less and more volume (steps of 0.02 in ln V), and the shape and atoms relaxed, the pressure changes by +0.33 and −0.28 GPa, which is a bulk modulus of 15.4 GPa. Each 1% of volume changes a by 0.16%, b by 0.59% and c by 0.25%.", "The r²SCAN+rVV10 gap changes by +34 meV when squeezed and by −31 meV when stretched, so dE/d ln V is −1.61 eV and dE/dP is 104.3 meV per GPa.", "The least direct gap changes by +35 meV when squeezed and by −32 meV when stretched, so its dE/d ln V is −1.68 eV and its dE/dP is 108.5 meV per GPa.", "Its elastic constants didn't settle whether the structure is mechanically stable, and these results are for it with its symmetry kept.", "The remaining notes are on the crystal's structure and ground state.", "The crystal's strongest bonds, judged by their lengths, formed layers before its relaxation, and now form a three-dimensional network."]}, "run_times": {"this_property": ["r²SCAN+rVV10 relaxation in a fixed cell, 6 runs (12 atoms, 100 k-points): from 13 s (3 steps) to 45 s (2 steps) on 16 vCPUs (Intel Xeon), summing to 2.1 min.", "r²SCAN+rVV10 single point with band energies (12 atoms, 36 k-points, bands at 27 k-points): 24 s on 4 vCPUs (Intel Xeon).", "r²SCAN+rVV10 single point with band energies, 2 runs (12 atoms, 36 k-points, bands at 27 k-points): 8 to 9 s each on 16 vCPUs (Intel Xeon).", "Together these used 40 vCPU-minutes."]}}